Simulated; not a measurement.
{"formula": "AgCu2NbSe4", "space_group": "P-42m", "property": "point defect", "of": {"defect": "interstitial Se"}, "method": {"name": "r²SCAN+rVV10 supercell at one k-point, searched from several starting structures in PBEsol, corrected for its size, and set against HSE06's band edges", "program": "VASP 6.6.1, with our DFT code for the band edges and the permittivity, and pydefect 0.10.1 for the correction"}, "notes": ["Charges from +4 to −2 were calculated, in a supercell of 48 atoms whose images lie 10.0 Å apart. There, at one mean-value k-point, away from Γ, VASP relaxed 24 defect structures with PBEsol, and then, with r²SCAN+rVV10, the best at each charge that the defect held. A relaxation stops, often at its first step in the second functional, once it is predicted to gain under 4 meV more in the first or 8 meV in the second, and that gain is counted. One that runs out of steps may have up to 50 meV left. The size correction (after Kumagai and Oba) uses a static permittivity of 6.4 to 7.2 by axis.", "The remaining notes are on the crystal's structure and ground state.", "r²SCAN+rVV10 puts Cu's and Ag's filled d levels too high, so such a compound's gap is typically 0.6 to 1.1 eV too narrow, and can close."], "caution": "Some of these results are doubtful; see the notes after them.", "structure": {"cell": {"a": 5.649, "c": 6.034}, "sites": [["Ag", "1a", 0, 0, 0], ["Cu", "2f", 0.5, 0, 0.5], ["Nb", "1c", 0, 0, 0.5], ["Se", "4n", 0.2566, 0.2566, 0.274]], "relaxed_in": "r²SCAN+rVV10", "starting_structure": "a calculated one, made by putting other elements into a structure from the Materials Project or the Crystallography Open Database and relaxing it with the learned potential PET-OMat"}, "values": {"host_band_gap_eV": 2.02, "stable_charges": [1, 0, -1], "transition_levels": [{"charges": "+1/0", "above_valence_band_eV": 0.37, "below_conduction_band_eV": 1.65}, {"charges": "0/-1", "above_valence_band_eV": 1.96, "below_conduction_band_eV": 0.06}], "formation_energy_with_fermi_level_at_valence_band_top_eV": {"+2": 1.68, "+1": 1.22, "0": 1.58, "-1": 3.54, "-2": 6.1}, "formation_energy_with_fermi_level_in_mid_gap_eV": 1.58, "growth_for_these_energies": {"favours_the_defect": "most", "chemical_potentials_from_elements_at_0_K_eV": {"Se": -0.1}, "in_equilibrium_with": ["solid Ag₂Se from the Materials Project", "solid NbSe₃ from the Materials Project", "solid Cu₃NbSe₄ from the Materials Project"]}, "opposite_growth": {"chemical_potentials_from_elements_at_0_K_eV": {"Se": -0.25}, "in_equilibrium_with": ["solid Ag₂Se from the Materials Project", "solid NbSe₂ from the Materials Project", "solid Cu₃NbSe₄ from the Materials Project"], "adds_to_formation_energy_eV": 0.15}, "unpaired_electrons": {"+1": 1, "0": 0, "-1": 1}, "capture_of_a_carrier": {"charge_before": 1, "captures": "electron", "zero_phonon_line_eV": 1.65, "relaxation_energy_eV": 0.09, "mean_phonon_energy_meV": null, "huang_rhys_factor": null, "classical_barrier_to_nonradiative_capture_eV": null, "emission_peak_if_radiative_eV": 1.57, "emission_width_at_300_K_eV": 0.16}}, "ground_state": {"method": "r²SCAN+rVV10", "program": "our DFT code", "energy_above_hull_meV_per_atom": 0, "magnetic_order": "none"}, "notes_on_the_results": {"notes": ["Aligned by the mean electrostatic potential, HSE06's valence-band top lies 0.42 eV below r²SCAN+rVV10's, and its conduction-band bottom 0.21 eV above r²SCAN+rVV10's, whose gap is 1.40 eV with the supercell's settings. Unless it is said below, a deep level stays put while those edges move, so its depth changes by that edge's shift.", "At a charge of −1, with one unpaired electron and 77% of the atoms' spin on one Nb, it has 1 Cu at 2.36 Å, 1 Se at 2.36 Å, 1 Nb at 2.70 Å and 1 Ag at 3.01 Å, and one Se atom has moved 1.3 Å away from it. At a charge of 0, it has 1 Cu at 2.34 Å, 1 Se at 2.37 Å, 1 Nb at 2.66 Å and 1 Ag at 2.92 Å, and one Se atom has moved 1.3 Å away from it. At a charge of +1, with one unpaired electron and 34% of the atoms' spin on two Se, it has 1 Cu at 2.35 Å, 1 Se at 2.35 Å, 1 Nb at 2.71 Å and 1 Ag at 2.80 Å, and one Se atom has moved 1.3 Å away from it.", "At a charge of +2 it or the atoms near it can rearrange, but the best such structure that was found misses being stable by 0.47 eV where it comes nearest: it has 2 Cu at 2.48 Å, 1 Ag at 2.59 Å, 1 Nb at 2.75 Å and 2 Se at 2.90 to 2.93 Å.", "From its element at 0 K, whatever else that would form, it costs 0.10 eV less.", "At a charge of +1 the defect can capture an electron from the conduction-band bottom, which frees 1.65 eV. The atoms then move, by 2.4 amu^½ Å in mass-weighted distance, and give 0.09 eV to phonons, so the emission peaks at 1.57 eV. They relax too little within the cell for the phonons' energy to be told from noise, but by a classical estimate the band is 0.16 eV wide at half its height at 300 K. As it came, that energy is 20 meV, for a Huang–Rhys factor of 4.2, which is only for information. The two states' parabolas cross 7.2 eV up, which is the classical barrier to capture without light. Any error in HSE06's gap passes into these energies. With so little relaxation the barrier can't be told from noise either. In our tests in GaN, this method's emission peaks were 0.15 to 0.9 eV too low.", "With the Fermi level at the valence-band top, the formation energy is 3.80 eV at a charge of +4 and 2.51 eV at +3. By these runs those charges are never stable, and in a larger cell the defect may not keep them.", "At a charge of −2, where it isn't stable, the last carriers may be the band's own, which only so small a cell holds near the defect. The level (+1/0) lies inside r²SCAN's own valence band, and would leave the gap if it moved with that edge to HSE06's. The level (0/−1) lies inside r²SCAN's own conduction band, and would leave the gap if it moved with that edge to HSE06's. The level (0/−1) lies so near the conduction-band bottom that the charge −1 may not be stable. Each charge's spin was chosen at a k-point that splits degenerate levels, and in PBEsol unless another came close there, so a higher one may be the true one. Only its likeliest places were calculated, so a lower one may have been missed. Only the nearest neighbours are listed, so longer bonds may be left out."], "on_the_method": {"known_error": "This sort of defect wasn't checked systematically, but donors' levels deeper than 0.1 eV were 0.4 eV from measured ones on average, and anion vacancies' 0.6 eV; formation energies were 0.5 eV off for Schottky and Frenkel pairs, nearly all in halides, and a like calculation of neutral oxygen vacancies was 0.8 eV off."}}, "run_times": {"this_property": ["Our DFT code, r²SCAN single point, 2 runs (8 atoms): 7 s (48 k-points) and 19 s (192 k-points) on 4 vCPUs (AMD EPYC).", "Our DFT code, r²SCAN single point with band energies, 2 runs (8 atoms, 48 k-points): 14 s (bands at 20 k-points) and 38 s (bands at 41 k-points) on 4 vCPUs.", "Our DFT code, HSE06 single point with band energies (8 atoms, 5×5×5 k-mesh, bands at 7 k-points): 2.3 min on 16 vCPUs (Intel Xeon).", "Our DFT code, r²SCAN single point with band energies (8 atoms, 5×5×5 k-mesh, bands at 4 k-points): 8 s on 4 vCPUs (AMD EPYC).", "Our DFT code, r²SCAN DFPT Γ-point phonons, permittivity and Born charges with their ground state (8 atoms, 5×5×5 k-mesh, further k-points of its own for the field's response): 36 s on 16 vCPUs (Intel Xeon).", "pydefect, finite-size charge corrections, 26 runs: 2 to 3 s each on 4 vCPUs (AMD EPYC), summing to 59 s.", "Its runs, timed or not, include those on the perfect crystal, and any on an element, but not those behind its hull of competing phases."]}}